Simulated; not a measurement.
{"fragment": "CH3F", "formula": "CH3F", "face": "Rh(111)", "about": "Part of a network of reactions for the thermal atomic layer deposition of Rh on itself. The slab was cut from the crystal at rev-vdW-DF2's lattice (a = 3.811 Å), and is 6.6 Å thick, with its lowest 50% of atoms held. In rev-vdW-DF2's tests of this slab with Cl, CO and an adatom, a finer k-mesh than the energies' moved an energy of adsorption by up to 0.01 eV (0.6%), a wider cell (where the site was the same) by 0.04 eV (2.1%), and more held layers by 0.06 eV (3.0%), where the percentages are of those energies' mean size. The clean slab has no moment in rev-vdW-DF2, but r²SCAN+rVV10 has a magnetic state that is 3 meV an atom lower, which isn't used.", "method": "Plane-wave PAW DFT. rev-vdW-DF2 made the structures and vibrations, from starts that learned potentials proposed, and r²SCAN+rVV10, optB88-vdW and RPBE are single points on those structures. optB88-vdW is close kin to rev-vdW-DF2, so their agreement shows little, and RPBE has no dispersion, so it binds large fragments too weakly. A star marks what is adsorbed. Each fragment is alone in its cell on a clean face, where a film that grows is crowded and rough. Energies are electronic, with no zero-point energy unless they say so. The slab is Rh64, with its lowest 32 atoms held, in a cell of 1.01 nm² by 25 Å, with a dipole correction. Its k-mesh is 2×2 shifted for structures and 3×3 shifted for energies, which are extrapolated from a Gaussian smearing of 0.2 eV. Each energy had a search for lower electronic states. rev-vdW-DF2's also tested for a magnet, and the other methods have spin only where it found one. Free molecules and solids were relaxed in rev-vdW-DF2 too, in cells and meshes of their own, and each method has one cutoff for them and the slab. Atoms count as bonded within 1.22 times the sum of their covalent radii plus 0.1 Å, and hollows of different stacking aren't told apart. Wavenumbers are with the slab held still, so by the reduced mass the stretch of a bond to one of its atoms is too low, by up to about half where that atom is much the lighter.", "search": "The learned potential PET-MAD relaxed 40 starts, which were made by docking it at random sites. It then tried 16 changes to the lowest. Another learned potential relaxed 96 more starts. DFT relaxed 5 of the proposed structures.", "known_errors": ["Against 9 binding energies of H, O and small molecules on Ru, Rh and Ir, derived from measurements, the mean absolute error was 0.33 eV (29% of the mean size) in rev-vdW-DF2, 0.49 (43%) in r²SCAN+rVV10, 0.33 (29%) in optB88-vdW and 0.29 (25%) in RPBE. In rev-vdW-DF2, all of them were too strong. RPBE's error is mostly that of NH₃ and two alkanes, which it binds too weakly or not at all. In rev-vdW-DF2, 7 differences between them of over 0.2 eV (0.61 on average) were 25% off, and 100% had the right sign. So rev-vdW-DF2 missed our pass mark (0.2 eV and 25%, with differences under 50% off and 85% right in sign). Trends between faces are barely tested. No measured case had a halogen, a precursor or a large ligand, or was on Mo or a compound.", "A random 75 early fragments were searched again, about three times as hard and from another seed. In rev-vdW-DF2 that found a state over 0.1 eV lower (3% of a mean formation energy) in 6 of them, by at most 0.8 eV. The larger ones among them had had about 50 to 65 starts on PET-MAD, where later ones have 112."], "adsorption_energy_eV": {"reaction": "CH3F(g) → CH3F*", "rev-vdW-DF2": -0.24, "r²SCAN+rVV10": -0.36, "optB88-vdW": -0.3, "RPBE": 0.14, "range": "0.50 eV, 192% of their mean size (0.12 eV without RPBE)", "signs": "differ, but only by RPBE's"}, "formation_energy_eV": {"reaction": "CH4(g) + HF(g) → CH3F* + H2(g)", "rev-vdW-DF2": 0.87, "r²SCAN+rVV10": 0.84, "optB88-vdW": 0.77, "RPBE": 1.34, "range": "0.57 eV, 60% of their mean size (0.10 eV without RPBE)", "signs": "agree"}, "desorption": {"about": "Whole, by detailed balance with an ideal gas, assuming that every collision sticks with no barrier, on 15 sites a nm². It may react sooner. The adsorbate's atoms vibrate harmonically on a rigid slab, with imaginary modes and those under 50 cm⁻¹ raised to that, which understates the entropy of what is loosely bound.", "°C": [200, 300, 400], "rev-vdW-DF2_zero_point_change_on_adsorbing_eV": 0.02, "free_energy_of_adsorption_at_10_Pa_eV": {"rev-vdW-DF2": [0.76, 0.95, 1.14], "r²SCAN+rVV10": [0.63, 0.83, 1.02], "optB88-vdW": [0.7, 0.89, 1.08]}, "log10_rate_constant_per_s": {"rev-vdW-DF2": [12.2, 12.5, 12.6], "r²SCAN+rVV10": [10.9, 11.4, 11.7], "optB88-vdW": [11.6, 11.9, 12.2], "range": [1.3, 1.1, 0.9]}, "unbound_at_this_structure_or_too_weakly_bound_for_a_rate_in": ["RPBE"]}, "in_rev-vdW-DF2": {"bonded": "no bond to the slab", "bonds_to_the_slab_Å": "none, and the nearest contact is 2.61 Å", "own_bonds_Å": {"C1–H2": 1.1, "C1–H3": 1.1, "C1–H4": 1.1, "C1–F5": 1.41}, "bader_charge_e": -0.03, "bader_charges_e": {"C1": 0.51, "H2": 0.04, "H3": 0.04, "H4": 0.04, "F5": -0.65}, "work_function_eV": {"clean": 5.43, "with_it": 4.89}, "largest_move_of_a_slab_atom_Å": 0.02, "wavenumbers_cm-1": "26 44 50 80 110 130 953 1142 1143 1415 1427 1428 2933 3019 3041", "structure_Å": "C1 0.00 0.00 3.34; H2 0.22 -0.10 4.41; H3 -0.93 -0.52 3.08; H4 -0.04 1.06 3.04; F5 1.06 -0.61 2.63"}, "run_times": ["a search for a fragment's poses with the learned potential PET-MAD (69 atoms): 119 s on 16 vCPUs (AMD EPYC).", "relaxations with a learned potential, and not DFT (69 atoms): 12 s on one shared H100.", "rev-vdW-DF2 relaxation of a slab, 6 runs (64 to 69 atoms): 27 to 387 s each on 16 vCPUs (AMD EPYC).", "rev-vdW-DF2 single point on a slab, with a search for lower electronic states, 3 runs (64 to 69 atoms): 18 to 417 s each on 16 vCPUs (AMD EPYC).", "r²SCAN+rVV10 single point on a slab, with a search for lower electronic states, 2 runs (64 to 69 atoms): 101 to 216 s each on 16 vCPUs (AMD EPYC).", "optB88-vdW single point on a slab, with a search for lower electronic states, 2 runs (64 to 69 atoms): 40 to 95 s each on 16 vCPUs (AMD EPYC).", "RPBE single point on a slab, with a search for lower electronic states, 2 runs (64 to 69 atoms): 29 to 52 s each on 16 vCPUs (AMD EPYC).", "rev-vdW-DF2 force constants of an adsorbate by finite differences in the DFT code (69 atoms): 579 s on 16 vCPUs (AMD EPYC)."]}